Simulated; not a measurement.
{"formula": "YRu2Zn3", "space_group": "P6/mmm", "property": "relaxed structure and formation energy", "method": {"name": "r²SCAN", "program": "dft", "known_error": "On alloys and other crystals with few anions or none in our tests, it missed measured formation enthalpies by 0.05 eV per atom and volumes by 1.5% on average. Its competing phases and elements may have used any of our builds. Put on one zero, their energies agreed within 0.13 meV per atom in nine of ten, but about one magnetic run in fifty ended in another state."}, "notes": ["A learned potential took the relaxation's first steps, and DFT finished it. No distortion of lower symmetry was looked for, except any that an order of spins or orbitals brings, so the crystal may be unstable against one.", "The hull is built from a list of measured and predicted phases of these elements, in the same method. Most of those were relaxed by a learned potential and then loosely by DFT, which in a few left the potential's cell as it was.", "In our tests the cohesive energies of 22 transition metals missed by 0.4 eV per atom on average, and a compound carries its elements' errors in proportion.", "The states at the Fermi level are averaged over about 0.1 eV.", "The formation energy is relative to hcp Y (ferromagnetic in r²SCAN, unlike the real metal; the moments lower that metal by about 40 meV per Y atom), hcp Ru and hcp Zn.", "Our list of phases has no other structure of this formula, so none was compared."], "structure": {"cell": {"a": 5.165, "c": 4.256}, "sites": [["Y", "1a", 0, 0, 0], ["Ru", "2c", "1/3", "2/3", 0], ["Zn", "3g", 0.5, 0, 0.5]], "relaxed_in": "r²SCAN", "before_relaxation": {"source": "a calculated one from the Alexandria database", "space_group": "P6/mmm", "cell": {"a": 5.202, "c": 4.315}, "sites": [["Y", "1a", 0, 0, 0], ["Ru", "2c", "1/3", "2/3", 0], ["Zn", "3g", 0.5, 0, 0.5]]}}, "values": {"formation_energy_eV_per_atom": -0.235, "energy_above_hull_meV_per_atom": 55, "cohesive_energy_eV_per_atom": 3.76, "band_gap_eV": 0.0, "states_at_fermi_level_per_eV_per_atom": 0.69, "unenhanced_sommerfeld_coefficient_mJ_per_K2_per_mol_of_atoms": 1.62, "density_g_per_cm3": 8.23, "volume_Å3_per_atom": 16.39, "magnetic_order": "none", "dimensions_of_bonding": 3, "is_polar": false, "nearest_neighbours_Å": {"Zn–Zn": 2.58, "Ru–Zn": 2.6, "Y–Ru": 2.98}, "neighbours": {"Y": "6 Ru at 2.98 Å and 12 Zn at 3.35 Å", "Ru": "6 Zn at 2.60 Å, 3 Y at 2.98 Å and 3 Ru at 2.98 Å", "Zn": "4 Zn at 2.58 Å, 4 Ru at 2.60 Å and 4 Y at 3.35 Å [icosahedron]"}, "lowest_mixture_of_other_formulas": [{"formula": "YRuZn4", "space_group": "F-43m", "share_of_atoms": 0.5, "formation_energy_eV_per_atom": -0.33, "structure_is_from": "Alexandria"}, {"formula": "Y2RuZn4", "space_group": "P4/nmm", "share_of_atoms": 0.292, "formation_energy_eV_per_atom": -0.427, "structure_is_by_analogy": true}, {"formula": "Ru", "share_of_atoms": 0.208}], "energy_above_that_mixture_meV_per_atom": 55}, "notes_on_the_results": {"notes": ["No lower state came from starting with parallel or opposed spins."]}, "run_times": {"relaxation_and_ground_state": ["The learned potential PET-MAD, first guess at the structure, which DFT may not use (6 atoms): 10 s on 4 vCPUs (Intel Xeon).", "r²SCAN single point, 12 runs: from 6 s (6 atoms, 392 k-points, light settings) to 41 s (12 atoms, 192 k-points, spin-polarised, light settings) on 4 vCPUs (AMD EPYC), summing to 2.9 min.", "r²SCAN relaxation (6 atoms, 441 k-points, 5 steps): 11 s on 4 vCPUs (AMD EPYC).", "r²SCAN relaxation (6 atoms, 1,200 k-points, 4 steps): 9 s on 16 vCPUs (AMD EPYC).", "r²SCAN single point with band energies (6 atoms, 576 k-points, bands at 209 k-points): 11 s on 4 vCPUs (AMD EPYC).", "Together these used 16 vCPU-minutes."]}}